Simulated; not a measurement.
{"formula": "Mg2ZnAsN", "space_group": "P4/mmm", "property": "electric field gradients and quadrupole couplings", "method": {"name": "r²SCAN", "program": "dft", "known_error": "In our tests on 74 crystals, 83 quadrupole couplings of various elements lay typically 10% from the measured ones, and within 25% four times in five, though small ones can be far off."}, "notes": ["The gradients are for atoms at rest. Vzz is the tensor's principal value of largest size. A coupling is the size of eQVzz/h, for the isotope's tabulated quadrupole moment Q (Stone, IAEA, INDC(NDS)-0833, 2021)."], "caution": "The crystal's structure or ground state is in some doubt; see the notes after the results.", "structure": {"cell": {"a": 4.254, "c": 4.004}, "sites": [["Mg", "2e", 0, 0.5, 0.5], ["Zn", "1a", 0, 0, 0], ["As", "1c", 0.5, 0.5, 0], ["N", "1b", 0, 0, 0.5]], "relaxed_in": "r²SCAN", "starting_structure": "a calculated one from the Alexandria database"}, "values": {"sites": {"Mg": {"Vzz_1e21_V_per_m2": -3.82, "asymmetry": 0.04, "isotope": "25Mg", "quadrupole_coupling_size_MHz": 18.4, "highest_NQR_line_MHz": 5.51}, "Zn": {"Vzz_1e21_V_per_m2": -12.4, "asymmetry": 0.0, "isotope": "67Zn", "quadrupole_coupling_size_MHz": 36.5, "highest_NQR_line_MHz": 10.9}, "As": {"Vzz_1e21_V_per_m2": -6.02, "asymmetry": 0.0, "Vzz_axis": "along c", "isotope": "75As", "quadrupole_coupling_size_MHz": 45.3, "highest_NQR_line_MHz": 22.7}, "N": {"Vzz_1e21_V_per_m2": 4.8, "asymmetry": 0.0, "isotope": "14N", "quadrupole_coupling_size_MHz": 2.37, "highest_NQR_line_MHz": 1.78}}}, "ground_state": {"method": "r²SCAN", "program": "dft", "energy_above_hull_meV_per_atom": 89, "magnetic_order": "none"}, "notes_on_the_results": {"notes": ["By Löwdin's projections, As's p orbital along the axis of Vzz holds 1.70 electrons, and the two across it 1.64 each on average. These counts move charge from anions to cations, so they compare only between sites with like neighbours, and to about 0.03 electron. In our tests an imbalance of under 0.2 electron followed the gradient poorly.", "The remaining notes are on the crystal's structure and ground state.", "In r²SCAN, a gap as narrow as this crystal's is often half the real one, or less."]}, "run_times": {"this_property": ["r²SCAN single point with electric field gradients (5 atoms, 500 k-points): 6 s on 4 vCPUs (AMD EPYC).", "r²SCAN single point (5 atoms, 500 k-points): 6 s on 4 vCPUs (AMD EPYC).", "Together these used 48 vCPU-seconds."]}}